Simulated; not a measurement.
{"material": "amorphous Si₄₁Te₅₉", "family": "selector and phase-change alloys", "design": {"base": "Te", "second": "Si", "second_percent": 41, "third": null, "third_percent": 0, "fourth": null, "fourth_percent": 0}, "nominal_atomic_percent": {"Si": 41.0, "Te": 59.0}, "method": "A learned potential (a NEP) cooled 6 melts of about 100 atoms (starting temperature 1200 K) at 0.7 K/ps, under 0.3 GPa, and another, PET-MAD, annealed them. r²SCAN+rVV10 then relaxed each glass's atoms and volume at 0 K. The melts were cooled under a load, which was chosen to bring six trial glasses near their measured densities. So fast a quench leaves more disorder than a real glass has, and the composition may really crystallise or unmix. VASP then calculated the cells in r²SCAN+rVV10 at one k-point, without spin. A cell counts as relaxed if no force is over 0.15 eV/Å. A learned potential proposes how the ions follow a strain or a field, and directions in which it slides are pinned. That can leave one cell's modulus a fifth too high. The moduli are Voigt's averages, an upper bound. Neighbours are counted within 0.4 Å of the sum of their covalent radii but not across four-membered rings, and their means are over the atoms. The mean bond length averages each kind of bond's median. The formation energy is from the elements' crystals and molecules, whose runs had their own cutoff and k-meshes, with no correction. The electrons' responses are plain r²SCAN's. The spectrum is of independent electrons on a finer mesh, with the empty bands raised by HSE06's shift. Tauc's line is fitted where α is 100,000 to 400,000 per cm. The index is at 1550 nm, from that spectrum alone. The index leaves out the defects' absorption, below the Tauc gap or under 0.25 eV in r²SCAN. A nearly gapless cell's index can be a fifth from the others'.", "check_against_measurements": {"summary": "Against measurements on chalcogenide films and glasses, this method's mean error, and its root-mean-square error in a change, were: density 3% low and 4% (32 cases, and 1 with no value); Young's modulus 14% low and 20% (32 cases); index 7% high and 11% (18 cases); dielectric constant κ 4% high and 24% (8 cases, and 2 with no value); Tauc gap 22% low and 29% (27 cases). Over amorphous materials of all sorts, they were 1% high and 2% for 50 bond lengths, and 1% high and 13% for 53 coordination numbers. Between like materials the Tauc gap did no better than predicting no change. There were too few cases to judge dielectric constant κ. No formation energy or thermal conductivity was compared.", "properties": {"density": {"bar": "met", "least_change_taken_as_resolved": "10%"}, "Young's modulus": {"bar": "missed, with an error in a change of 20%, against a bar of 13% and 44% for predicting no change", "least_change_taken_as_resolved": "22%"}, "refractive index": {"bar": "missed, with an error in a change of 11%, against a bar of 3.5% and 22% for predicting no change", "least_change_taken_as_resolved": "13%"}, "mean bond length": {"bar": "missed, with an error in a change of 2.7% among films, against a bar of 2% and 22% for predicting no change", "least_change_taken_as_resolved": "4%"}, "mean coordination number": {"bar": "missed, with an error in a change of 13% (15% among films), against a bar of 10% and 69% for predicting no change", "least_change_taken_as_resolved": "17%"}}, "failed": {"Tauc gap, between like materials": "an error in a change of 29%, against a bar of 9% and 24% for predicting no change"}}, "remarks": ["Tauc's line is fitted to the cells' mean r²SCAN spectrum of independent electrons, raised by that much, where α is 100,000 to 400,000 cm⁻¹."], "density_g_per_cm3": {"mean": 4.253, "standard_error": 0.042, "cells": 6}, "youngs_modulus_gpa": {"mean": 21.931, "standard_error": 1.158, "cells": 6}, "refractive_index": {"mean": 3.051, "standard_error": 0.031, "cells": 4}, "static_dielectric_constant": {"mean": 11.785, "standard_error": 0.365, "cells": 4}, "tauc_gap_ev": {"mean": 1.181, "standard_error": 0.035, "cells": 4}, "mean_coordination": {"mean": 2.833, "standard_error": 0.007, "cells": 6}, "mean_bond_length_angstrom": {"mean": 2.514, "standard_error": 0.002, "cells": 6}, "formation_energy_ev_per_atom": {"mean": 0.034, "standard_error": 0.002, "cells": 6}, "reuss_lower_bound_on_youngs_modulus_gpa": 18.339, "neighbours": {"Si": {"Si": {"number": 1.39, "median_distance_angstrom": 2.364}, "Te": {"number": 2.602, "median_distance_angstrom": 2.535}}, "Te": {"Si": {"number": 1.808, "median_distance_angstrom": 2.535}, "Te": {"number": 0.22, "median_distance_angstrom": 2.824}}}, "spectrum": {"note": "Near and below the gap it includes the defect states that so fast a quench leaves.", "photon_energy_ev": [0.2, 0.7, 1.2, 1.7, 2.2, 2.7, 3.2, 3.7, 4.2], "epsilon_2": [0.0, 0.0, 0.754, 2.763, 5.072, 7.253, 8.58, 9.118, 9.966]}, "notes_on_the_results": {"remarks": ["HSE06's highest filled and lowest empty levels at Γ, which may be a defect's, lie 0.82, 1.15, 1.00, 1.20 eV apart in the cells. It puts the six levels on each side of the gap 0.40 eV further apart, on average, than r²SCAN does.", "The cells' own indices are 2.971, 3.083, 3.112, 3.035, and those cells' mean density is 4.227 g/cm³."]}, "run_times": ["melt and quench on a learned NEP in LAMMPS, and an anneal on PET-MAD-S 1.6, 6 runs (100 atoms): 1,072 to 1,658 s each on 4 vCPUs (AMD EPYC).", "r²SCAN+rVV10 relaxation in VASP, 6 runs (100 atoms): 478 to 1,079 s each on 16 vCPUs (AMD EPYC, Intel Xeon).", "r²SCAN response to a field in VASP, 4 runs (100 atoms): 1,056 to 3,291 s each on 16 vCPUs (AMD EPYC, Intel Xeon).", "r²SCAN+rVV10 force constants in VASP, 4 runs (100 atoms): 645 to 899 s each on 16 vCPUs (AMD EPYC, Intel Xeon).", "r²SCAN+rVV10 elastic constants in VASP, 6 runs (100 atoms): 870 to 4,505 s each on 16 vCPUs (AMD EPYC, Intel Xeon).", "HSE06 levels in VASP, 4 runs (100 atoms): 156 to 203 s each on 16 vCPUs (AMD EPYC, Intel Xeon).", "r²SCAN optical spectrum in VASP, 4 runs (100 atoms): 516 to 757 s each on 16 vCPUs (AMD EPYC, Intel Xeon)."]}